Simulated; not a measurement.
{"formula": "HoPdSn", "space_group": "Pnma", "property": "Bader charges", "method": {"name": "r²SCAN, with Bader's analysis of the density", "program": "our DFT code", "known_error": "In our tests on ten compounds of lanthanides with 4f in the core, our DFT code's charge on the lanthanide was 0.03 to 0.08 e higher than VASP's, and no other element's differed by more."}, "notes": ["A Bader charge is not an oxidation state: in a salt it's usually smaller, and in an alloy it also counts how the atoms share the space.", "Our own script averages the atoms' charges, and gives any maximum of the density on a bond between two like atoms of a non-metal or metalloid to those atoms.", "Electrons between the atoms, as in an electride, count as an atom's unless the density has a maximum there.", "The values leave out spin–orbit coupling.", "The remaining notes are on the crystal's structure and ground state.", "A real form can lie above another if it is made at high pressure or temperature. DFT can also misrank two forms, as r²SCAN puts rutile above anatase, and hcp Co above bcc.", "Ho is calculated as trivalent, with its 4f electrons held in the core, so their moment and levels are left out. Its PAW file is pslibrary's, regenerated with an added f projector that was set by agreement with VASP.", "The ground state's values with spin–orbit coupling are our DFT code's without it, plus the changes that VASP finds in r²SCAN, since our DFT code can't add it with our PAW files that hold 4f electrons in the core."], "structure": {"cell": {"a": 7.153, "b": 4.606, "c": 7.899}, "sites": [["Ho", "4c", -0.0093, 0.25, 0.2077], ["Pd", "4c", 0.2035, 0.25, 0.5829], ["Sn", "4c", 0.3032, 0.25, 0.9117]], "relaxed_in": "r²SCAN", "starting_structure": "a measured one from the Crystallography Open Database"}, "values": {"mean_charges_e": {"Ho": 1.62, "Pd": -1.21, "Sn": -0.41}, "mean_basin_volumes_Å3": {"Ho": 17.0, "Pd": 23.6, "Sn": 24.5}}, "ground_state": {"method": "r²SCAN", "program": "our DFT code", "energy_above_hull_meV_per_atom": 10, "magnetic_order_without_4f_moments": "none"}, "notes_on_the_results": {"notes": ["The remaining notes are on the crystal's structure and ground state.", "The crystal lies 10 meV per atom above another structure of this formula, one built by analogy with a form of HoPtSn, in space group P-62m."]}, "run_times": {"this_property": ["Our DFT code, r²SCAN single point with Bader charges (12 atoms, 350 k-points): 17 s on 16 vCPUs (AMD EPYC)."]}}